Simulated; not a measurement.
{"formula": "DyNiIn", "space_group": "P-62m", "property": "optical response and colour of a metal", "method": {"name": "r²SCAN", "program": "our DFT code", "known_error": "In our tests on 21 metals, its reflectance near 633 nm missed the measured one by 4 percentage points in the median, but by 19 to 28 in copper, TiN and AuAl₂, and in an earlier test by 38 in VN."}, "notes": ["The spectrum is that of independent particles, without local fields or spin–orbit coupling. The free electrons' damping isn't calculated, but taken as 0.1 eV. The transitions between bands are smeared by 0.1 eV, and their lifetimes, which would smooth peaks and dips, are left out.", "A reflectance is a flat surface's at normal incidence, and the colour is that of its mirror reflection in daylight. They and ε are means over polarisations. The film is free-standing and has that mean ε, and the sunlight is AM1.5G. The sphere is far smaller than the wavelength, and a value for a range is a mean over photon energy. The dip is the lowest clear local minimum from 390 to 750 nm, and its place is only rough.", "The 4f electrons of Dy are held in the core, so every transition from or to them is missing.", "The lowest plasmon is taken as the first energy at which ε₁ rises through zero with an ε₂ under 2, or under 5 if that zero is sharp. The strongest peak of energy loss can lie far higher. Over 8 eV ε₁ often grazes zero, so the plasmon can be many eV wide, and another zero could have counted. Its energy hasn't been tested against measurement.", "The remaining notes are on the crystal's structure and ground state.", "Dy is calculated as trivalent, with its 4f electrons held in the core, so their moment and levels are left out. Its PAW file is pslibrary's, regenerated with an added f projector that was set by agreement with VASP."], "caution": "The crystal's structure or ground state is in some doubt; see the notes after the results.", "structure": {"cell": {"a": 7.407, "c": 3.749}, "sites": [["Dy", "3f", 0.4114, 0, 0], ["Ni", "1a", 0, 0, 0], ["Ni", "2d", "1/3", "2/3", 0.5], ["In", "3g", 0.7462, 0, 0.5]], "relaxed_in": "r²SCAN", "starting_structure": "a calculated one from the Materials Project"}, "values": {"unscreened_plasma_energy_of_free_electrons_eV": 3.74, "least_unscreened_plasma_energy_over_polarisations_eV": 3.04, "polarisation_of_plasmon_and_onset": "along c", "lowest_plasmon_eV": 13.91, "interband_onset_eV": null, "reflectance_percent": {"450 nm": 50, "550 nm": 55, "633 nm": 51, "650 nm": 51}, "permittivity_at_633_nm": {"ε1": 2.3, "ε2": 19}, "dip_in_reflectance": {"wavelength_nm": 620, "reflectance_percent": 51}, "interband_ε2": {"0.5 eV": 37, "0.75 eV": 32, "1 eV": 33, "1.25 eV": 21, "1.5 eV": 19, "2 eV": 19, "3 eV": 15, "5 eV": 6.1}, "colour_CIELAB": {"L*": 78, "a*": -4, "b*": 3, "C*": 5}, "sunlight_absorbed_by_an_opaque_piece_percent": 44, "daylight_through_a_10_nm_film_percent": 22, "width_of_hyperbolic_range_eV": 0.0, "absorption_of_a_small_sphere_in_water_um2_per_um3": {"400 to 700 nm": 15, "700 to 1350 nm": 6.3}, "mean_interband_ε2_from_800_to_2500_nm": 27}, "ground_state": {"method": "r²SCAN", "program": "our DFT code", "energy_above_hull_meV_per_atom": 5, "magnetic_order_without_4f_moments": "none"}, "notes_on_the_results": {"notes": ["The free electrons' plasma energy is 3.74 eV (3.0 across c and 4.9 along c). The plasmon is given for light polarised along c, where the crystal conducts best. That polarisation's ε₁ first rises through zero at 1.23 eV, but with an ε₂ of 18 that is too damped to count as a plasmon. The lowest zero that is sharp, or has little loss, is the plasmon at 13.91 eV.", "For light polarised along c, the ε₂ of the transitions between bands is already over 1 at 0.3 eV, the lowest energy that is looked at, so no onset is given. A clear window, in which it stays under 1 just above the plasmon, is looked for only where the plasmon lies under 5 eV.", "At 633 nm, by axis, ε is 3.7 + 18i across c and −0.63 + 22i along c. Depending on the polarisation, it reflects 49% across c and 56% along c, a contrast of 7 points.", "The absorption of a small sphere of it in water has no strong, clear peak between 0.5 and 5 eV, but rises to 86 μm² per μm³ by 5 eV. The sphere's plasmon needs ε₁ near −3.5 and a small ε₂.", "From 1.91 eV to 2.27 eV, ε₁ is negative for one polarisation and positive for another, and that is the widest of several such stretches. But to count as hyperbolic it has to be larger in size than ε₂ in both, and no such range is 0.05 eV wide. Within that stretch it comes nearest at 2.21 eV, where ε is 3.4 + 23i across c and −2.5 + 18i along c.", "The remaining notes are on the crystal's structure and ground state.", "Learned potentials relaxed some other structures of this formula and put them higher, and DFT didn't calculate them, so one may still be lower."]}, "run_times": {"this_property": ["Our DFT code, r²SCAN single point with independent-particle optics (9 atoms, 432 k-points, 82 empty bands): 53 min on 4 vCPUs (AMD EPYC)."]}}